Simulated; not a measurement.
{"material": "Ba₀.₅Sr₀.₅Hf₀.₇₅Ti₀.₂₅O₃/KTaO₃ on KTaO₃(001)", "family": "junctions of perovskite oxides", "design": {"substrate": "KTaO3", "face": "001", "first": "Ba0.5Sr0.5Hf0.75Ti0.25O3", "second": "KTaO3"}, "junction": "Ba₀.₅Sr₀.₅Hf₀.₇₅Ti₀.₂₅O₃/KTaO₃ on KTaO₃(001)", "structure": "perovskite", "substrate": "KTaO₃", "face": "(001)", "method": {"program": "dft", "version": "0.2.0 for most permittivities and relaxations of superlattices", "settings": "PAW at 520 eV. Each layer is relaxed in r²SCAN as a strained bulk crystal. Its band edges are those of a dielectric-dependent hybrid, which is PBE0 with its share of exact exchange set once to the inverse of the layer's electronic permittivity in r²SCAN. r²SCAN adds the shifts from a finer k-mesh and from spin–orbit coupling. The potentials at the atoms of an r²SCAN superlattice line up the two layers, whose middles are held while the interfaces relax, and the barriers are the mean of its two interfaces'."}, "check_against_measurements": {"summary": "The barrier for holes was compared with five measured junctions (Schafranek et al., 2011; Treske et al., 2015; Baniecki et al., 2017; Kim et al., 2019; Hoffmann et al., 2026), which are too few for a verdict. Two of the five are photoemission values that their authors think 0.3 and 0.4 eV too small, and two more junctions were left out since laboratories disagree. Its mean error was 0.58 eV in a value, more than the measured values' mean size of 0.34 eV, and 0.43 eV in a change between two junctions, which beats predicting no change (0.73 eV) only through one of the five. Two barriers calculated as 1.1 eV were measured as 0.16 and 0.30 eV, and one calculated as −0.54 eV as 0.15 eV. HSE06, which hadn't been chosen beforehand, did better on the same five, with 0.37 eV in a value and 0.16 eV in a change. The barrier for electrons did worse than predicting no change, with a mean error of 1.2 eV on six junctions, whose values were derived from valence offsets and gaps, or from tunnelling fits that their authors call underestimates (Kim et al., 2017 and 2019; Cho et al., 2021). Alloys and the gaps are unchecked.", "properties": {"barrier for holes": {"bar": "missed, with too few cases, an error in a change of 0.43 eV, against a bar of 0.35 and 0.73 for predicting no change, and an error in a value of 0.58 eV, against a bar of 0.17", "least_change_taken_as_resolved": "0.75 eV"}}, "failed": {"barrier for electrons": "an error in a change of 0.83 eV, against a bar of 0.13 and 0.27 for predicting no change"}}, "warnings": "An alloy is one small ordered cell, the interfaces are undoped, and the atoms don't vibrate. Whether a layer could be grown, or would relax its strain, separate or take another structure, is untested. Each bulk layer keeps a centre of inversion, so a ferroelectric is calculated unpolarised. The superlattice's free planes can polarise. In five junctions with a titanate, barring their moves in the plane changed the r²SCAN line-up by up to 0.05 eV. Relaxed in the DFT code's r²SCAN, eleven alloys' lattice constants lay from 0.1% below to 0.8% above the interpolated ones, so an alloy's strains can be out by that much. Two B cations in equal amounts are in rock-salt order, whose gap may be far from a random alloy's. The layers share an AO plane at one interface and a BO₂ plane at the other, and the barriers are the mean of the two. Those planes leave no charge even where the cations' valences differ, so any electron gas is left out.", "definitions": "The barrier for electrons is the second layer's conduction edge less the first's, and that for holes is the first's valence edge less the second's. Of the four methods, the last is the result, and the only one that the check against measurements speaks of. The substrate only sets the lattice in the plane. Strain is positive under tension, against a lattice that in an alloy is interpolated linearly between calculated ones.", "barriers_from_the_first_layer_into_the_second_eV": {"r²SCAN": {"electrons": -0.475, "holes": -0.041}, "HSE06": {"electrons": -0.619, "holes": -0.082}, "dielectric-dependent hybrid": {"electrons": -0.644, "holes": -0.171}, "that hybrid with spin–orbit coupling": {"electrons": -0.787, "holes": -0.129}}, "calculated_alignment": "straddling (type I)", "layers": [{"material": "Ba₀.₅Sr₀.₅Hf₀.₇₅Ti₀.₂₅O₃", "is_an_ordered_model_of_an_alloy": true, "strains_along_the_cell_vectors_in_the_plane_percent": [-2.35, -2.35], "principal_strains_in_the_plane_percent": [-2.35, -2.35], "strain_along_the_growth_percent": 2.05, "mean_bonds_A": {"Hf–O": 2.065, "Ti–O": 1.972}, "mean_B_O_B_angles_degrees": {"in the plane": 164.4, "across the plane": 180.0}, "electronic_permittivity_r2scan": 4.57, "share_of_exact_exchange": 0.219, "orbitals_of_the_edges_r2scan": {"valence": {"O 2p": 0.969, "Hf 5p": 0.007, "Hf 4f": 0.008, "Ba 5p": 0.014}, "conduction": {"O 2p": 0.016, "Hf 5d": 0.236, "Ti 3d": 0.745}}, "gap_eV": {"r²SCAN": 3.142, "HSE06": 4.281, "dielectric-dependent hybrid": 4.737, "that hybrid with spin–orbit coupling": 4.69}, "structure_before_relaxing_A": {"symbols": ["O", "O", "O", "O", "O", "O", "O", "O", "O", "O", "O", "O", "Hf", "Hf", "Hf", "Ti", "Ba", "Sr", "Ba", "Sr"], "cell": [[5.643, 0.0, 0.0], [0.0, 5.643, 0.0], [0.0, 0.0, 8.290621]], "positions": [[1.269675, 1.551825, -0.207259], [4.091175, 1.269675, 0.207259], [1.551825, 4.373325, -0.207259], [4.373325, 4.091175, 0.207259], [0.282159, 0.0, 2.072655], [2.539341, 2.8215, 2.072655], [1.269675, 1.551825, 4.35257], [4.091175, 1.269675, 3.938052], [1.551825, 4.373325, 4.35257], [4.373325, 4.091175, 3.938052], [-0.282159, 0.0, 6.217966], [3.103659, 2.8215, 6.217966], [0.0, 0.0, 0.0], [2.8215, 2.8215, 0.0], [0.0, 0.0, 4.145311], [2.8215, 2.8215, 4.145311], [2.8215, 0.0, 2.072655], [0.0, 2.8215, 2.072655], [2.8215, 0.0, 6.217966], [0.0, 2.8215, 6.217966]]}, "structure_after_relaxing_A": {"symbols": ["O", "O", "O", "O", "O", "O", "O", "O", "O", "O", "O", "O", "Hf", "Hf", "Hf", "Ti", "Ba", "Sr", "Ba", "Sr"], "cell": [[5.643, 0.0, 0.0], [0.0, 5.643, 0.0], [-6.2e-05, -1.9e-05, 8.340161]], "positions": [[1.093849, 1.729073, 8.340289], [3.947871, 1.127915, 9.1e-05], [1.695067, 4.515066, 8.34007], [4.549089, 3.913908, -0.000128], [-3e-06, -0.000188, 2.095449], [2.82154, 2.821592, 2.140374], [1.518891, 1.383633, 4.17], [4.303237, 1.560824, 4.170005], [1.339701, 4.082156, 4.170156], [4.124047, 4.259348, 4.170161], [5.642941, 0.000169, 6.244712], [2.821398, 2.821389, 6.199787], [-0.0, 0.0, -0.0], [2.8215, 2.8215, -0.0], [-3.1e-05, -1e-05, 4.170081], [2.821469, 2.82149, 4.170081], [2.821465, 1.5e-05, 2.149581], [-3.9e-05, 2.821529, 2.147102], [2.821473, -3.5e-05, 6.19058], [-2.3e-05, 2.821452, 6.193059]]}}, {"material": "KTaO₃", "is_an_ordered_model_of_an_alloy": false, "strains_along_the_cell_vectors_in_the_plane_percent": [0.0, 0.0], "principal_strains_in_the_plane_percent": [0.0, 0.0], "strain_along_the_growth_percent": -0.0, "mean_bonds_A": {"Ta–O": 1.995}, "mean_B_O_B_angles_degrees": {"in the plane": 180.0, "across the plane": 180.0}, "electronic_permittivity_r2scan": 4.91, "share_of_exact_exchange": 0.204, "orbitals_of_the_edges_r2scan": {"valence": {"O 2p": 1.0}, "conduction": {"Ta 5d": 1.0}}, "gap_eV": {"r²SCAN": 2.626, "HSE06": 3.579, "dielectric-dependent hybrid": 3.922, "that hybrid with spin–orbit coupling": 3.775}, "structure_before_relaxing_A": {"symbols": ["O", "O", "O", "O", "O", "O", "O", "O", "O", "O", "O", "O", "Ta", "Ta", "Ta", "Ta", "K", "K", "K", "K"], "cell": [[5.643, 0.0, 0.0], [0.0, 5.643, 0.0], [0.0, 0.0, 7.98]], "positions": [[1.269675, 1.551825, -0.19951], [4.091175, 1.269675, 0.19951], [1.551825, 4.373325, -0.19951], [4.373325, 4.091175, 0.19951], [0.282136, 0.0, 1.995], [2.539364, 2.8215, 1.995], [1.269675, 1.551825, 4.18951], [4.091175, 1.269675, 3.79049], [1.551825, 4.373325, 4.18951], [4.373325, 4.091175, 3.79049], [-0.282136, 0.0, 5.985], [3.103636, 2.8215, 5.985], [0.0, 0.0, 0.0], [2.8215, 2.8215, 0.0], [0.0, 0.0, 3.99], [2.8215, 2.8215, 3.99], [2.8215, 0.0, 1.995], [0.0, 2.8215, 1.995], [2.8215, 0.0, 5.985], [0.0, 2.8215, 5.985]]}, "structure_after_relaxing_A": {"symbols": ["O", "O", "O", "O", "O", "O", "O", "O", "O", "O", "O", "O", "Ta", "Ta", "Ta", "Ta", "K", "K", "K", "K"], "cell": [[5.643, 0.0, 0.0], [0.0, 5.643, 0.0], [0.0, 0.0, 7.979833]], "positions": [[1.410542, 1.410984, 7.979311], [4.232042, 1.410516, 0.000522], [1.410958, 4.232484, 7.979311], [4.232458, 4.232016, 0.000522], [0.000791, -5.2e-05, 1.994958], [2.820709, 2.821448, 1.994958], [1.410542, 1.410984, 3.990439], [4.232042, 1.410516, 3.989395], [1.410958, 4.232484, 3.990439], [4.232458, 4.232016, 3.989395], [5.642209, 5.2e-05, 5.984875], [2.822291, 2.821552, 5.984875], [0.0, -0.0, 0.0], [2.8215, 2.8215, 0.0], [0.0, -0.0, 3.989917], [2.8215, 2.8215, 3.989917], [2.821659, -0.000217, 1.994958], [-0.000159, 2.821283, 1.994958], [2.821341, 0.000217, 5.984875], [0.000159, 2.821717, 5.984875]]}}], "superlattice": {"thicknesses_A": {"Ba₀.₅Sr₀.₅Hf₀.₇₅Ti₀.₂₅O₃": 22.9, "KTaO₃": 25.9}, "atoms_held": [1, 3, 6, 8, 11, 14, 17, 20, 23, 26, 29, 31, 34, 36, 39, 42, 45, 48, 51, 53, 56, 59, 63, 66, 70, 73, 76, 79, 82, 85, 89, 92, 95, 98, 102, 105, 108, 111, 115, 118], "structure_before_relaxing_A": {"symbols": ["O", "O", "O", "O", "O", "O", "O", "O", "O", "O", "O", "O", "O", "O", "O", "O", "O", "O", "O", "O", "O", "O", "O", "O", "O", "O", "O", "O", "O", "O", "O", "O", "O", "Hf", "Hf", "Hf", "Hf", "Hf", "Hf", "Hf", "Hf", "Ti", "Ti", "Ti", "Ba", "Ba", "Ba", "Sr", "Sr", "Sr", "Ba", "Ba", "Sr", "Sr", "Sr", "O", "O", "O", "O", "O", "O", "O", "O", "O", "O", "O", "O", "O", "O", "O", "O", "O", "O", "O", "O", "O", "O", "O", "O", "O", "O", "O", "O", "O", "O", "O", "O", "O", "O", "O", "O", "O", "O", "O", "Ta", "Ta", "Ta", "Ta", "Ta", "Ta", "Ta", "Ta", "Ta", "Ta", "Ta", "Ta", "Ta", "K", "K", "K", "K", "K", "K", "K", "K", "K", "K", "K", "K", "K"], "cell": [[5.643, 0.0, 0.0], [0.0, 5.643, 0.0], [-0.00017, -5.2e-05, 48.8699]], "positions": [[1.093911, 1.729092, 0.000128], [1.093849, 1.729073, 8.340289], [1.093787, 1.729054, 16.68045], [3.947809, 1.127896, 8.340252], [3.947747, 1.127877, 16.680413], [1.694958, 4.515033, 48.869809], [1.695067, 4.515066, 8.34007], [1.695005, 4.515047, 16.680231], [4.549027, 3.913889, 8.340033], [4.548965, 3.91387, 16.680194], [-3e-06, 5.642812, 2.095449], [5.642935, 5.642793, 10.43561], [5.642873, 5.642774, 18.775771], [2.82154, 2.821592, 2.140374], [2.821478, 2.821573, 10.480535], [2.821416, 2.821554, 18.820696], [1.518891, 1.383633, 4.17], [1.518829, 1.383614, 12.510161], [1.518767, 1.383595, 20.850322], [4.303237, 1.560824, 4.170005], [4.303175, 1.560805, 12.510166], [4.303113, 1.560786, 20.850327], [1.339701, 4.082156, 4.170156], [1.339639, 4.082137, 12.510317], [1.339577, 4.082118, 20.850478], [4.124047, 4.259348, 4.170161], [4.123985, 4.259329, 12.510322], [4.123923, 4.25931, 20.850483], [5.642941, 0.000169, 6.244712], [5.642879, 0.00015, 14.584873], [2.821398, 2.821389, 6.199787], [2.821336, 2.82137, 14.539948], [2.821274, 2.821351, 22.880109], [-0.0, 0.0, -0.0], [5.642938, 5.642981, 8.340161], [5.642876, 5.642962, 16.680322], [2.821438, 2.821481, 8.340161], [2.821376, 2.821462, 16.680322], [5.642969, 5.64299, 4.170081], [5.642907, 5.642971, 12.510242], [5.642845, 5.642952, 20.850403], [2.821469, 2.82149, 4.170081], [2.821407, 2.821471, 12.510242], [2.821345, 2.821452, 20.850403], [2.821465, 1.5e-05, 2.149581], [2.821403, -4e-06, 10.489742], [2.821341, 5.642977, 18.829903], [5.642961, 2.821529, 2.147102], [5.642899, 2.82151, 10.487263], [5.642837, 2.821491, 18.827424], [2.821473, 5.642965, 6.19058], [2.821411, 5.642946, 14.530741], [5.642977, 2.821452, 6.193059], [5.642915, 2.821433, 14.53322], [5.642853, 2.821414, 22.873381], [1.410371, 1.410932, 24.929879], [1.410371, 1.410932, 32.909712], [1.410371, 1.410932, 40.889545], [4.231872, 1.410464, 24.930923], [4.231872, 1.410464, 32.910756], [4.231872, 1.410464, 40.890589], [4.232042, 1.410516, 0.000522], [1.410787, 4.232432, 24.929879], [1.410788, 4.232432, 32.909712], [1.410787, 4.232432, 40.889545], [4.232288, 4.231964, 24.930923], [4.232288, 4.231964, 32.910756], [4.232288, 4.231964, 40.890589], [4.232458, 4.232016, 0.000522], [0.00062, 5.642896, 26.925359], [0.00062, 5.642896, 34.905192], [0.00062, 5.642896, 42.885025], [2.820538, 2.821396, 26.925359], [2.820538, 2.821396, 34.905192], [2.820538, 2.821396, 42.885025], [1.410371, 1.410932, 28.92084], [1.410372, 1.410932, 36.900673], [1.410371, 1.410932, 44.880506], [4.231872, 1.410464, 28.919796], [4.231872, 1.410464, 36.899629], [4.231872, 1.410464, 44.879462], [1.410788, 4.232432, 28.92084], [1.410787, 4.232432, 36.900673], [1.410788, 4.232432, 44.880506], [4.232288, 4.231964, 28.919796], [4.232288, 4.231964, 36.899629], [4.232288, 4.231964, 44.879462], [5.642039, -0.0, 22.935443], [5.642039, -0.0, 30.915276], [5.642039, -0.0, 38.895109], [5.642039, -0.0, 46.874942], [2.82212, 2.8215, 30.915276], [2.82212, 2.8215, 38.895109], [2.82212, 2.8215, 46.874942], [5.642829, 5.642948, 24.930401], [5.642829, 5.642948, 32.910234], [5.64283, 5.642948, 40.890067], [2.82133, 2.821448, 24.930401], [2.82133, 2.821448, 32.910234], [2.82133, 2.821448, 40.890067], [2.8215, 2.8215, -0.0], [5.64283, 5.642948, 28.920318], [5.64283, 5.642948, 36.900151], [5.64283, 5.642948, 44.879984], [2.82133, 2.821448, 28.920318], [2.82133, 2.821448, 36.900151], [2.82133, 2.821448, 44.879984], [2.821489, 5.642731, 26.925359], [2.821489, 5.642731, 34.905192], [2.821488, 5.642731, 42.885025], [5.64267, 2.821231, 26.925359], [5.64267, 2.821231, 34.905192], [5.64267, 2.821231, 42.885025], [2.82117, 0.000165, 22.935443], [2.82117, 0.000165, 30.915276], [2.82117, 0.000165, 38.895109], [2.82117, 0.000165, 46.874942], [-1.2e-05, 2.821665, 30.915276], [-1.2e-05, 2.821665, 38.895109], [-1.2e-05, 2.821665, 46.874942]]}, "structure_after_relaxing_A": {"symbols": ["O", "O", "O", "O", "O", "O", "O", "O", "O", "O", "O", "O", "O", "O", "O", "O", "O", "O", "O", "O", "O", "O", "O", "O", "O", "O", "O", "O", "O", "O", "O", "O", "O", "Hf", "Hf", "Hf", "Hf", "Hf", "Hf", "Hf", "Hf", "Ti", "Ti", "Ti", "Ba", "Ba", "Ba", "Sr", "Sr", "Sr", "Ba", "Ba", "Sr", "Sr", "Sr", "O", "O", "O", "O", "O", "O", "O", "O", "O", "O", "O", "O", "O", "O", "O", "O", "O", "O", "O", "O", "O", "O", "O", "O", "O", "O", "O", "O", "O", "O", "O", "O", "O", "O", "O", "O", "O", "O", "O", "Ta", "Ta", "Ta", "Ta", "Ta", "Ta", "Ta", "Ta", "Ta", "Ta", "Ta", "Ta", "Ta", "K", "K", "K", "K", "K", "K", "K", "K", "K", "K", "K", "K", "K"], "cell": [[5.643, 0.0, 0.0], [0.0, 5.643, 0.0], [-0.00017, -5.2e-05, 48.8699]], "positions": [[1.353179, 1.533576, 0.171476], [1.093849, 1.729073, 8.340289], [1.095399, 1.729494, 16.681783], [3.947809, 1.127896, 8.340252], [3.945426, 1.127626, 16.692141], [1.512988, 4.271331, 49.00469], [1.695067, 4.515066, 8.34007], [1.697474, 4.515157, 16.691884], [4.549027, 3.913889, 8.340033], [4.547968, 3.912727, 16.680612], [0.000262, 5.644555, 2.117504], [5.642935, 5.642793, 10.43561], [5.642312, 5.641939, 18.789666], [2.823505, 2.823232, 2.129883], [2.821478, 2.821573, 10.480535], [2.821888, 2.821995, 18.828987], [1.510097, 1.39827, 4.177798], [1.518829, 1.383614, 12.510161], [1.464838, 1.443125, 20.849373], [4.291154, 1.55322, 4.172738], [4.303175, 1.560805, 12.510166], [4.27099, 1.534369, 20.850465], [1.354225, 4.093753, 4.172505], [1.339639, 4.082137, 12.510317], [1.371452, 4.109081, 20.851015], [4.134452, 4.248149, 4.17937], [4.123985, 4.259329, 12.510322], [4.177068, 4.200659, 20.850963], [5.643608, 0.002006, 6.249552], [5.642879, 0.00015, 14.584873], [2.821859, 2.821884, 6.199678], [2.821336, 2.82137, 14.539948], [2.821029, 2.821817, 22.933998], [0.000124, 0.000618, 0.009433], [5.642938, 5.642981, 8.340161], [5.64275, 5.642913, 16.696008], [2.821438, 2.821481, 8.340161], [2.821424, 2.821565, 16.664287], [5.643215, 5.642155, 4.169313], [5.642907, 5.642971, 12.510242], [5.642692, 5.642836, 20.87758], [2.82188, 2.820302, 4.183656], [2.821407, 2.821471, 12.510242], [2.821357, 2.821464, 20.787168], [2.821491, -0.000763, 2.141999], [2.821403, -4e-06, 10.489742], [2.821109, 5.643021, 18.867158], [5.642336, 2.821102, 2.145931], [5.642899, 2.82151, 10.487263], [5.642648, 2.821224, 18.848531], [2.821766, 5.64249, 6.189627], [2.821411, 5.642946, 14.530741], [5.642853, 2.820934, 6.190696], [5.642915, 2.821433, 14.53322], [5.642573, 2.822258, 22.788534], [1.386661, 1.431642, 24.88], [1.410371, 1.410932, 32.909712], [1.412083, 1.412321, 40.889042], [4.249008, 1.425266, 24.881377], [4.231872, 1.410464, 32.910756], [4.230838, 1.412236, 40.889483], [4.131296, 1.373368, 0.134179], [1.393083, 4.218543, 24.881067], [1.410788, 4.232432, 32.909712], [1.41219, 4.231095, 40.889045], [4.255438, 4.212221, 24.879788], [4.232288, 4.231964, 32.910756], [4.230968, 4.230959, 40.889643], [4.29165, 4.110639, 0.171511], [-0.000223, 5.643191, 26.909601], [0.00062, 5.642896, 34.905192], [0.000421, 5.643467, 42.874609], [2.821043, 2.821664, 26.912348], [2.820538, 2.821396, 34.905192], [2.821523, 2.821679, 42.892672], [1.408979, 1.408293, 28.909277], [1.410372, 1.410932, 36.900673], [1.417185, 1.413789, 44.882169], [4.23365, 1.408446, 28.909061], [4.231872, 1.410464, 36.899629], [4.230578, 1.416923, 44.880955], [1.408832, 4.234614, 28.909328], [1.410787, 4.232432, 36.900673], [1.414145, 4.228061, 44.880951], [4.233505, 4.234761, 28.908954], [4.232288, 4.231964, 36.899629], [4.22766, 4.230751, 44.882043], [5.642653, 0.000988, 22.956123], [5.642396, -4.9e-05, 30.910449], [5.642039, 0.0, 38.895109], [5.643991, 0.001539, 46.831209], [2.82169, 2.821448, 30.911196], [2.82212, 2.8215, 38.895109], [2.822061, 2.822585, 46.918929], [5.642591, 5.64333, 24.929176], [5.642829, 5.642948, 32.910234], [5.642646, 5.64274, 40.892145], [2.821075, 2.821804, 24.853799], [2.82133, 2.821448, 32.910234], [2.821261, 2.821232, 40.884139], [2.821715, 2.822236, 0.030913], [5.642695, 5.643037, 28.926022], [5.64283, 5.642948, 36.900151], [5.64197, 5.641289, 44.8852], [2.821243, 2.821536, 28.891105], [2.82133, 2.821448, 36.900151], [2.820509, 2.819806, 44.871927], [2.821168, 5.643102, 26.911045], [2.821489, 5.642731, 34.905192], [2.821028, 5.642608, 42.882308], [5.642655, 2.82153, 26.923006], [5.64267, 2.821231, 34.905192], [5.642747, 2.821079, 42.882831], [2.821032, 0.000784, 22.836091], [2.821273, -1e-05, 30.910678], [2.82117, 0.000165, 38.895109], [2.821346, -0.000507, 46.874329], [-0.000191, 2.821463, 30.910934], [-1.2e-05, 2.821665, 38.895109], [0.000164, 2.821217, 46.883029]]}}, "run_times": ["r²SCAN relaxation of a strained layer in the DFT code, 4 runs (20 atoms): 20 to 99 s each on 16 vCPUs (AMD EPYC, Intel Xeon).", "r²SCAN bands and permittivity of a strained layer in the DFT code, 2 runs (20 atoms): 50 to 269 s each on 16 vCPUs (AMD EPYC, Intel Xeon).", "r²SCAN, HSE06, dielectric-dependent hybrid and spin–orbit levels of a strained layer in the DFT code, 2 runs (20 atoms): 105 to 290 s each on 16 vCPUs (AMD EPYC, Intel Xeon).", "r²SCAN relaxation of the superlattice (120 atoms): 227 s on 16 vCPUs (AMD EPYC)."]}